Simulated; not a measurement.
{"formula": "Eu2SiSe4", "space_group": "P2_1/m", "property": "refractive index and optical absorption", "method": {"name": "r²SCAN+rVV10 by independent particles, moved to HSE06's gap, without excitons, local fields, phonons or spin–orbit coupling", "program": "dft", "known_error": "We have no test on magnets, and in our tests on 54 other crystals with direct gaps over 1.2 eV, it missed the refractive index measured below the gap by 3% on average."}, "notes": ["The onsets share the error of HSE06's gap. In our tests on three rock-salt chalcogenides of divalent europium, HSE06's gap was 1 to 1.5 eV narrower than the measured one, and we have no test on its other compounds.", "Coordinates of k are in the reciprocal axes of the conventional cell.", "The remaining notes are on the crystal's structure and ground state.", "r²SCAN can make the volume of a compound of divalent Eu 5% too small.", "r²SCAN puts europium's filled 4f states too high, so the real gap may be much wider than r²SCAN's.", "r²SCAN+rVV10 can choose the wrong magnetic order, or give one to a crystal that really has none."], "caution": "Some of these results are doubtful; see the notes after them.", "structure": {"cell": {"a": 6.822, "b": 6.859, "c": 8.308, "beta": 107.9}, "sites": [["Eu", "2e", 0.2262, 0.25, 0.0553], ["Eu", "2e", 0.2614, 0.25, 0.5662], ["Si", "2e", 0.7759, 0.25, 0.1984], ["Se", "2e", 0.5867, 0.25, 0.3806], ["Se", "2e", 0.6006, 0.25, 0.9188], ["Se", "4f", 0.0022, 0.0046, 0.7414]], "relaxed_in": "r²SCAN+rVV10", "starting_structure": "a calculated one from the Open Quantum Materials Database"}, "values": {"refractive_index_at_long_wavelengths": 2.42, "electronic_permittivity": 5.83, "refractive_index_at_589_nm": 2.66, "refractive_index_at_589_nm_by_polarisation": {"along b": 2.51, "perpendicular to the bc plane": 2.63, "along c": 2.83}, "birefringence_at_long_wavelengths": 0.139, "birefringence_at_589_nm": 0.321, "abbe_number": null, "onset_of_direct_absorption_at_1_per_μm_eV": 1.96, "onset_above_band_gap_eV": 0.12, "onset_of_direct_absorption_at_10_per_μm_eV": 2.75, "direct_absorption_at_589_nm_per_μm": 4.1, "efficiency_of_an_ideal_solar_cell_0.5_μm_thick_by_direct_absorption_percent": 22.1}, "ground_state": {"method": "r²SCAN+rVV10", "program": "dft", "energy_above_hull_meV_per_atom": 60, "magnetic_order": "ferromagnetic", "kind_of_order_is_decided_in_this_method": false}, "notes_on_the_results": {"notes": ["Every transition is moved up by 1.71 eV, which makes the least direct gap 1.92 eV, as in HSE06. The band gap in HSE06 is 1.84 eV, and without phonons nothing is absorbed between the two.", "The transition across r²SCAN+rVV10's least direct gap, at the zone-boundary point k = (0.5, 0, 0), is weak: its Kane energy 2|p|²/m is 0.03 eV, as a mean over polarisations. No transition at that point up to 3.0 eV higher has a mean Kane energy of 1 eV.", "The polarisations' onsets lie close together: their spread, from where one reaches 1 per μm to where all do, is 0.08 eV.", "Up to 9 eV, the mean ε₂, smoothed by 0.1 eV, has peaks of 2.1 at 2.9 eV and 9.2 at 8.4 eV.", "Light of 589 nm lies above the direct gap, so the index there is the real part of a complex one, which we haven't tested and which can change fast with the wavelength. The mean index rises by 0.0045 from 656 to 486 nm, for an Abbe number of 371.6, which doesn't count, since the crystal absorbs at or near those wavelengths.", "Sunlight (AM1.5G) offers 18.4 mA/cm² above the band gap of 1.84 eV, of which a film 500 nm thick on a mirror, with no reflection at its front, absorbs 15.6 by direct transitions. With only the radiative loss of a perfect absorber with that gap, a film's efficiency would be 22.1%. That is as uncertain as the absorption near the edge.", "The shift exceeds the gap that it corrects, so the strength of the absorption near the edge is uncertain. Where that absorption is strong, the index is uncertain too, even at long wavelengths. In a magnet one shift for all transitions is crude, and those within an ion's own shell, which colour many such crystals, are missing. r²SCAN+rVV10 misplaces the f levels of Eu, so the transitions from or to them are unreliable.", "The remaining notes are on the crystal's structure and ground state.", "Learned potentials relaxed some other structures of this formula and put them higher, and DFT didn't calculate them, so one may still be lower.", "The magnetic order is undecided, since the lowest states are too close to rank with confidence.", "The gap depends on the order: in r²SCAN+rVV10 and on the same k-points, another state, with opposed spins and no net moment, has a gap that is 0.18 eV wider."]}, "run_times": {"this_property": ["HSE06 single point with band energies (14 atoms, 3×3×3 k-mesh, bands at 7 k-points, spin-polarised): 2.5 min on 16 vCPUs (Intel Xeon).", "r²SCAN+rVV10 single point with independent-particle optics (14 atoms, 120 k-points, 60-point k-mesh for the optics, 231 bands, k·p interpolation between the k-points, spin-polarised): 2.4 min on 16 vCPUs (Intel Xeon).", "r²SCAN+rVV10 single point with independent-particle optics (14 atoms, 120 k-points, 1 k-point for the optics, 67 empty bands, spin-polarised): 84 s on 16 vCPUs (Intel Xeon).", "Together these used 1.7 vCPU-hours."]}}